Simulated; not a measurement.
{"formula": "Tl2CrZr2S6", "space_group": "C2/m", "property": "refractive index and optical absorption", "method": {"name": "r²SCAN by independent particles, moved to HSE06's gap, without excitons, local fields, phonons or spin–orbit coupling", "program": "dft", "known_error": "We have no test on magnets, and in our tests on 54 other crystals with direct gaps over 1.2 eV, it missed the refractive index measured below the gap by 3% on average."}, "notes": ["HSE06 can open a false gap in a magnetic chalcogenide, pnictide or intermetallic compound of V, Cr, Fe, Co or Ni that is really a metal, or make a real gap far too wide: in one of our tests three times the measured one.", "The onsets share the error of HSE06's gap. In our tests on 44 magnetic insulators of 3d metals, HSE06 missed the measured gap, mostly an edge of absorption, by 0.7 eV on average, and was usually too wide.", "The remaining notes are on the crystal's structure and ground state.", "r²SCAN can choose the wrong magnetic order, or give one to a crystal that really has none."], "caution": "Some of these results are doubtful; see the notes after them.", "structure": {"cell": {"a": 6.383, "b": 11.101, "c": 7.892, "beta": 105.37}, "sites": [["Tl", "4g", 0, 0.1657, 0], ["Cr", "2c", 0, 0, 0.5], ["Zr", "4h", 0, 0.3297, 0.5], ["S", "4i", 0.2624, 0, 0.32], ["S", "8j", 0.234, 0.1659, 0.6916]], "relaxed_in": "r²SCAN", "starting_structure": "a calculated one from the Alexandria database"}, "values": {"refractive_index_at_long_wavelengths": 3.17, "electronic_permittivity": 10.1, "refractive_index_at_589_nm": 2.56, "refractive_index_at_589_nm_by_polarisation": {"nearly perpendicular to the bc plane": 2.25, "along b": 2.62, "at 8° from c": 2.77}, "birefringence_at_long_wavelengths": 0.672, "birefringence_at_589_nm": 0.524, "abbe_number": null, "onset_of_direct_absorption_at_1_per_μm_eV": 0.94, "onset_above_band_gap_eV": 0.02, "onset_of_direct_absorption_at_10_per_μm_eV": 1.12, "direct_absorption_at_589_nm_per_μm": 5.8, "efficiency_of_an_ideal_solar_cell_0.5_μm_thick_by_direct_absorption_percent": 29.7}, "ground_state": {"method": "r²SCAN", "program": "dft", "energy_above_hull_meV_per_atom": 26, "magnetic_order": "antiferromagnetic"}, "notes_on_the_results": {"notes": ["Every transition is moved up by 0.77 eV, which makes the least direct gap 0.92 eV, as in HSE06. That is also its band gap.", "The transition across r²SCAN's least direct gap is weak: its Kane energy 2|p|²/m is 0.01 eV, as a mean over polarisations. The first transition at that point whose mean Kane energy is 1 eV or more lies 2.70 eV higher.", "Some polarisation reaches 1 per μm at 0.92 eV, and at 1.09 eV all of them do, a spread of 0.17 eV. The first polarisation lies along b and the last perpendicular to the ab plane, 90° apart.", "Up to 8 eV, the mean ε₂, smoothed by 0.1 eV, has peaks of 8.3 at 1.3 eV, 8.5 at 4.0 eV and 9.8 at 6.2 eV.", "Light of 589 nm lies above the direct gap, so the index there is the real part of a complex one, which we haven't tested and which can change fast with the wavelength. The mean index rises by 0.7987 from 656 to 486 nm, for an Abbe number of 1.9, which doesn't count, since the crystal absorbs at or near those wavelengths.", "Sunlight (AM1.5G) offers 52.1 mA/cm² above the band gap of 0.92 eV, of which a film 500 nm thick on a mirror, with no reflection at its front, absorbs 51.2. With only the radiative loss of a perfect absorber with that gap, a film's efficiency would be 29.7%. That is as uncertain as the absorption near the edge.", "The shift exceeds the gap that it corrects, so the strength of the absorption near the edge is uncertain. Where that absorption is strong, the index is uncertain too, even at long wavelengths. In a magnet one shift for all transitions is crude, and those within an ion's own shell, which colour many such crystals, are missing. If p, d or f levels of Tl form a band edge, spin–orbit coupling mixes them, which can brighten a weak or forbidden transition, though not one that parity forbids, and can shrink the spread between polarisations.", "The remaining notes are on the crystal's structure and ground state.", "Calculated moments can open a gap as narrow as this crystal's in one that is really a metal, as r²SCAN's do in TaSe₂, though a real gap may also be wider."]}, "run_times": {"this_property": ["HSE06 single point with band energies, 4 runs (22 atoms, 12 k-points, spin-polarised): from 36 s (bands at 10 k-points) to 2.0 min (bands at 11 k-points) on 16 vCPUs, summing to 5.4 min.", "PBEsol+U single point, 2 runs (22 atoms, 6 k-points, spin-polarised): 13 to 14 s each on 4 vCPUs (Intel Xeon).", "PBEsol+U search for the lowest filling of the orbitals (22 atoms, 6 k-points, spin-polarised, light settings): 97 s on 4 vCPUs (Intel Xeon).", "r²SCAN single point with independent-particle optics (22 atoms, 180 k-points, 90-point k-mesh for the optics, 229 bands, k·p interpolation between the k-points, spin-polarised): 3.1 min on 16 vCPUs (Intel Xeon).", "r²SCAN single point with independent-particle optics (22 atoms, 180 k-points, 1 k-point for the optics, 58 empty bands, spin-polarised): 3.4 min on 16 vCPUs (Intel Xeon).", "Together these used 3.3 vCPU-hours."]}}